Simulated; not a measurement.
{"material": "amorphous SiO₂/largely crystalline HfO₂ with an oxide layer of 75% Ti and 25% Ce", "family": "dipole layers between amorphous silica and largely crystalline hafnia", "design": {"dopant": "Ti", "codopant": "Ce", "share": 25}, "added_cations_1e14_per_cm2": {"Ce": 1.81, "Ti": 5.44}, "method": "Learned potentials made this structure. NEP89 quenched the two films, and PET-MAD relaxed them, and then, with every mass set to 25 u, melted the middle of the stack at 5000 K, held it at 3200 K for 4.5 ps, cooled it to 1400 K in 9 ps and then to 100 K, and relaxed it. r²SCAN at 500 eV (PAW, Γ point, dipole correction) then relaxed it for up to 12 steps, towards 0.12 eV/Å. Atoms tagged 0 stayed where the potentials put them, and those tagged 2 moved as one body. The undoped stacks' and crystalline oxides' values were calculated beforehand in the DFT code, with the same PAW files. A threshold shift is the vacuum step of a blank, which is the same stack with a layer of HfO₂, less this stack's.", "check_against_measurements": "This method missed its check: for six elements, differences between mean shifts were 0.32 V off, where 0.25 was allowed and predicting no change gives 0.44. That supports a large change's direction, and not its size. The other quantities are unchecked. No measured shift was compared for Ce. Measured with Ti alone, in other stacks: about +0.25 V for 1 nm of its oxide (Maeng et al., Applied Physics Letters 96, 082905, 2010).", "limits": "There is no silicon channel, gate metal or fixed charge, and the layer was put at the interface by hand. The potentials have no explicit long-range electrostatics. PET-MAD's energies favour large dipoles more than r²SCAN's do, so it probably exaggerates differences between layers. The slab's free faces can set its gap. The melt's height is fixed by an assumed volume for each oxide, which the added thickness mostly repeats.", "note": "This is one small glass. Its step scatters from glass to glass by 0.6 to 1.2 V, depending on the layer, so only the mean of many is a prediction. A state's shares are as the DFT code divides it among the atoms, and another division would give other shares.", "zero_of_the_shifts": "The blank only adds HfO₂ to HfO₂, which should shift nothing, yet its vacuum step lies 0.26 ± 0.05 V from that of the stack with no layer, for an unknown cause. So the zero of these shifts is unsure by about that much, and those from the blank were mostly more negative than the measured ones.", "threshold_shift_of_all_cells_V": {"mean": -0.278, "standard_error": 0.061, "cells": 122, "mean_from_the_stack_with_no_layer": -0.015}, "r2SCAN": {"vacuum_step_hafnia_less_silica_eV": -0.951, "slab_gap_eV": 1.135, "highest_filled_state_shares": {"Si": 0.0, "O": 0.96, "Hf": 0.04, "Ce": 0.0, "Ti": 0.0}, "lowest_empty_state_shares": {"Si": 0.0, "O": 0.04, "Hf": 0.0, "Ce": 0.95, "Ti": 0.0}, "threshold_shift_V": -1.141, "largest_force_left_eV_per_angstrom": 0.279, "dopants": {"Ce": {"effective_coordination_number": 4.92, "oxygen_bond_angstrom": 2.207, "share_of_its_oxygens_on_Si": 0.17, "share_of_its_oxygens_on_Hf": 0.83}, "Ti": {"effective_coordination_number": 4.37, "oxygen_bond_angstrom": 1.874, "share_of_its_oxygens_on_Si": 0.38, "share_of_its_oxygens_on_Hf": 0.52}}, "Si_O_Si_bridges": 42, "oxygens_on_one_Si": 12, "O_O_bonds": 0}, "structure_from_the_learned_potentials": {"cell_angstrom": [10.5, 10.5, 29.0], "elements": "Si O Si Si Si O O O O Si O O Si O O O O O Si O O Si O O Si Si O Si O Si O O O O Si O O Si O Si O O O Si Si O Si Si Si O Si O O O Si O O O O O O O O Si O O O O O Si O O O Hf Hf Hf Hf Hf Hf O Hf O Hf O O O O O Hf Hf O O O O Hf O O O Hf O O O O O Hf O O O O Hf Hf Hf Hf O O O O O O O O Hf O Hf O O O Hf O O O O Hf O O O O Hf O Hf O O Hf O O O Ce Ti O O O Ti O Ti Ti O O O Ce O O O O Ti Ti O O O", "tags": "111101100011101111100011001001100010010001111001001111000110010000110111121221211111212122211222211112121211212212112211112112211122112222221222111111111111111111111111", "positions_angstrom": [[9.186, 8.353, 11.83], [9.635, 9.902, 12.0], [6.312, 7.596, 11.706], [2.25, 7.176, 9.482], [8.864, 7.868, 6.353], [10.315, 1.859, 11.737], [1.386, 5.979, 10.154], [5.533, 2.681, 6.691], [7.373, 4.471, 6.051], [2.384, 2.802, 8.906], [10.273, 7.349, 12.475], [9.22, 3.71, 10.246], [5.516, 4.666, 11.67], [10.433, 10.126, 8.582], [4.032, 9.946, 10.341], [8.756, 0.986, 9.854], [9.148, 8.096, 10.221], [3.364, 1.812, 9.705], [7.944, 7.422, 9.383], [9.747, 3.645, 5.402], [7.304, 3.575, 8.495], [9.928, 2.061, 5.782], [6.217, 6.042, 12.139], [1.888, 3.457, 14.534], [4.35, 5.27, 8.811], [6.373, 3.944, 7.201], [2.482, 8.03, 10.874], [0.784, 9.171, 7.569], [3.167, 4.187, 8.691], [4.962, 1.476, 14.514], [0.377, 4.377, 12.178], [6.188, 0.344, 5.672], [8.029, 0.079, 7.517], [1.421, 7.861, 8.255], [0.062, 3.283, 11.023], [2.064, 2.247, 7.443], [4.922, 0.519, 8.024], [6.332, 1.83, 11.831], [10.311, 8.581, 6.432], [8.949, 4.845, 6.183], [3.718, 6.763, 8.89], [3.783, 9.718, 18.99], [7.663, 8.191, 12.403], [8.537, 4.468, 9.038], [4.567, 0.758, 9.591], [1.906, 10.106, 6.886], [2.13, 1.106, 6.31], [9.126, 0.824, 11.431], [5.07, 1.144, 6.524], [5.334, 5.141, 7.542], [3.572, 9.029, 11.589], [4.932, 8.314, 12.13], [5.865, 1.311, 10.379], [7.973, 5.84, 9.625], [7.746, 10.481, 5.912], [3.649, 1.097, 5.726], [9.071, 6.394, 5.678], [5.181, 4.895, 10.119], [6.555, 3.428, 11.83], [9.815, 1.931, 7.411], [0.899, 1.515, 5.311], [5.221, 1.366, 12.924], [9.45, 4.824, 7.74], [9.256, 0.728, 8.35], [8.181, 7.773, 7.838], [7.981, 8.925, 5.472], [4.174, 4.202, 12.448], [7.748, 1.14, 12.252], [8.751, 1.072, 5.194], [8.716, 8.184, 16.028], [6.538, 7.855, 10.087], [1.125, 3.052, 9.844], [10.315, 8.116, 15.781], [7.033, 9.241, 23.376], [4.58, 9.93, 17.132], [8.783, 6.657, 22.278], [5.28, 1.405, 22.275], [5.201, 5.008, 19.166], [5.28, 6.655, 22.279], [7.946, 6.978, 15.274], [7.138, 0.586, 19.367], [4.633, 4.467, 17.208], [8.055, 5.558, 16.673], [5.441, 6.924, 20.11], [1.779, 0.036, 23.746], [4.072, 0.218, 15.062], [0.036, 5.248, 21.798], [6.391, 6.226, 17.751], [0.032, 9.244, 23.377], [1.78, 6.655, 22.282], [0.028, 10.498, 21.793], [3.67, 3.577, 19.4], [9.032, 4.672, 18.242], [3.529, 10.493, 21.791], [0.032, 3.992, 23.379], [7.032, 2.518, 21.987], [1.779, 2.842, 23.803], [3.622, 6.535, 18.301], [10.482, 5.675, 19.571], [0.81, 6.213, 17.736], [8.226, 9.675, 15.728], [8.782, 8.093, 23.804], [1.692, 1.088, 20.138], [5.28, 0.034, 23.748], [7.329, 7.813, 19.199], [0.032, 7.774, 21.987], [0.627, 3.764, 19.219], [7.813, 1.657, 17.657], [8.779, 0.034, 23.752], [4.533, 6.456, 16.356], [8.782, 1.406, 22.277], [3.532, 9.241, 23.376], [0.056, 10.177, 19.765], [1.781, 8.095, 23.806], [2.471, 2.022, 17.62], [5.071, 8.305, 16.203], [7.033, 10.491, 21.792], [3.53, 7.768, 21.99], [1.327, 8.791, 19.444], [8.793, 6.671, 20.128], [6.349, 9.47, 18.423], [5.959, 2.899, 16.877], [0.031, 2.526, 21.984], [3.547, 1.488, 19.419], [1.768, 6.445, 20.222], [7.032, 7.768, 21.988], [8.778, 5.284, 23.749], [3.133, 7.925, 19.672], [8.547, 9.475, 19.696], [10.419, 0.63, 17.957], [5.281, 2.842, 23.801], [3.527, 5.241, 21.796], [9.524, 2.702, 18.42], [5.414, 1.271, 20.21], [7.029, 5.242, 21.793], [3.53, 2.519, 21.988], [5.279, 5.283, 23.751], [3.53, 3.99, 23.379], [8.783, 2.842, 23.805], [1.778, 1.407, 22.273], [2.298, 5.936, 13.222], [5.282, 8.093, 23.802], [7.031, 3.99, 23.377], [1.781, 5.285, 23.758], [10.241, 5.377, 15.412], [9.372, 2.625, 14.107], [8.607, 1.191, 15.35], [1.31, 0.858, 16.755], [2.489, 9.988, 16.789], [6.462, 3.611, 18.768], [8.926, 1.545, 20.047], [3.445, 4.612, 14.061], [2.616, 5.584, 15.948], [1.058, 6.109, 11.989], [0.172, 3.67, 14.821], [4.974, 1.324, 17.74], [6.375, 1.334, 15.348], [0.947, 0.387, 15.006], [2.33, 4.23, 17.726], [2.8, 9.669, 12.854], [2.285, 7.992, 15.154], [8.554, 7.635, 17.591], [4.496, 2.922, 15.076], [0.993, 6.731, 15.969], [2.398, 9.697, 14.672], [4.83, 5.625, 14.622], [10.473, 2.703, 16.514], [7.448, 3.869, 15.947]]}, "structure_after_r2SCAN": {"cell_angstrom": [10.5, 10.5, 29.0], "elements": "Si O Si Si Si O O O O Si O O Si O O O O O Si O O Si O O Si Si O Si O Si O O O O Si O O Si O Si O O O Si Si O Si Si Si O Si O O O Si O O O O O O O O Si O O O O O Si O O O Hf Hf Hf Hf Hf Hf O Hf O Hf O O O O O Hf Hf O O O O Hf O O O Hf O O O O O Hf O O O O Hf Hf Hf Hf O O O O O O O O Hf O Hf O O O Hf O O O O Hf O O O O Hf O Hf O O Hf O O O Ce Ti O O O Ti O Ti Ti O O O Ce O O O O Ti Ti O O O", "tags": "111101100011101111100011001001100010010001111001001111000110010000110111121221211111212122211222211112121211212212112211112112211122112222221222111111111111111111111111", "positions_angstrom": [[9.184, 8.432, 11.801], [9.684, 9.962, 11.944], [6.34, 7.68, 11.69], [2.273, 7.22, 9.486], [8.864, 7.868, 6.353], [10.373, 1.909, 11.72], [1.408, 6.039, 10.181], [5.533, 2.681, 6.691], [7.373, 4.471, 6.051], [2.384, 2.802, 8.906], [10.247, 7.42, 12.468], [9.244, 3.77, 10.258], [5.606, 4.772, 11.625], [10.433, 10.126, 8.582], [4.136, 10.013, 10.403], [8.779, 1.041, 9.844], [9.148, 8.11, 10.208], [3.358, 1.81, 9.707], [7.937, 7.439, 9.377], [9.747, 3.645, 5.402], [7.304, 3.575, 8.495], [9.928, 2.061, 5.782], [6.33, 6.123, 12.103], [2.017, 3.542, 14.325], [4.35, 5.27, 8.811], [6.373, 3.944, 7.201], [2.516, 8.124, 10.85], [0.784, 9.171, 7.569], [3.167, 4.187, 8.691], [5.1, 1.792, 14.444], [0.388, 4.445, 12.206], [6.188, 0.344, 5.672], [8.029, 0.079, 7.517], [1.421, 7.861, 8.255], [0.086, 3.35, 11.028], [2.064, 2.247, 7.443], [4.922, 0.519, 8.024], [6.413, 1.956, 11.754], [10.311, 8.581, 6.432], [8.949, 4.845, 6.183], [3.718, 6.763, 8.89], [4.091, 10.176, 18.871], [7.662, 8.336, 12.373], [8.529, 4.486, 9.035], [4.604, 0.808, 9.59], [1.906, 10.106, 6.886], [2.13, 1.106, 6.31], [9.174, 0.89, 11.411], [5.07, 1.144, 6.524], [5.334, 5.141, 7.542], [3.612, 9.086, 11.609], [4.935, 8.317, 12.149], [5.908, 1.43, 10.318], [7.953, 5.857, 9.615], [7.746, 10.481, 5.912], [3.649, 1.097, 5.726], [9.071, 6.394, 5.678], [5.236, 4.953, 10.085], [6.655, 3.548, 11.769], [9.815, 1.931, 7.411], [0.899, 1.515, 5.311], [5.295, 1.583, 12.863], [9.45, 4.824, 7.74], [9.256, 0.728, 8.35], [8.181, 7.773, 7.838], [7.981, 8.925, 5.472], [4.231, 4.372, 12.379], [7.802, 1.247, 12.213], [8.751, 1.072, 5.194], [9.07, 8.572, 15.758], [6.54, 7.914, 10.068], [1.146, 3.114, 9.854], [10.654, 8.428, 15.358], [7.294, 9.812, 23.25], [4.911, 10.366, 17.031], [9.044, 7.228, 22.152], [5.542, 1.976, 22.149], [5.588, 5.598, 18.952], [5.542, 7.226, 22.153], [8.207, 7.359, 15.13], [7.449, 1.049, 19.337], [4.956, 5.072, 17.018], [8.375, 5.922, 16.491], [5.613, 7.501, 19.971], [2.041, 0.607, 23.62], [4.216, 0.529, 14.971], [0.297, 5.82, 21.672], [6.948, 6.682, 17.823], [0.294, 9.815, 23.251], [2.042, 7.226, 22.156], [0.29, 11.069, 21.667], [4.046, 4.049, 19.266], [9.315, 5.117, 18.125], [3.791, 11.064, 21.665], [0.294, 4.563, 23.253], [7.294, 3.09, 21.861], [2.041, 3.413, 23.677], [3.869, 6.978, 18.117], [10.718, 6.153, 19.488], [1.022, 6.67, 17.61], [8.584, 10.052, 15.378], [9.044, 8.664, 23.678], [1.959, 1.609, 20.016], [5.542, 0.605, 23.622], [7.696, 8.314, 18.943], [0.294, 8.345, 21.861], [0.863, 4.222, 19.149], [8.071, 2.067, 17.56], [9.041, 0.606, 23.626], [4.386, 7.004, 16.035], [9.044, 1.977, 22.151], [3.794, 9.813, 23.25], [0.38, 10.662, 19.673], [2.043, 8.666, 23.68], [2.663, 2.541, 17.524], [5.36, 8.676, 16.168], [7.295, 11.063, 21.666], [3.792, 8.339, 21.864], [1.679, 9.305, 19.434], [9.078, 7.206, 19.994], [6.659, 9.994, 18.279], [6.124, 3.386, 16.772], [0.293, 3.097, 21.858], [3.843, 1.892, 19.313], [2.033, 6.916, 20.057], [7.294, 8.339, 21.862], [9.04, 5.855, 23.623], [3.476, 8.362, 19.56], [8.871, 9.992, 19.565], [10.718, 1.091, 17.854], [5.543, 3.413, 23.675], [3.789, 5.812, 21.67], [9.795, 3.159, 18.279], [5.692, 1.769, 20.083], [7.291, 5.813, 21.667], [3.792, 3.09, 21.862], [5.541, 5.854, 23.625], [3.792, 4.561, 23.253], [9.045, 3.414, 23.679], [2.04, 1.978, 22.147], [2.227, 6.106, 13.271], [5.543, 8.664, 23.676], [7.293, 4.561, 23.251], [2.043, 5.856, 23.632], [10.375, 5.634, 15.344], [9.499, 2.9, 13.972], [8.744, 1.628, 15.367], [1.576, 1.348, 16.64], [2.722, 10.421, 16.736], [6.71, 4.051, 18.599], [9.188, 2.089, 19.936], [3.54, 4.78, 14.002], [2.647, 5.639, 15.84], [1.034, 6.202, 11.99], [0.342, 3.974, 14.571], [5.12, 1.806, 17.595], [6.493, 1.658, 15.306], [1.218, 0.692, 14.906], [2.638, 4.744, 17.853], [2.872, 9.718, 12.907], [2.726, 8.142, 15.37], [8.969, 8.201, 17.367], [4.63, 3.258, 14.966], [1.188, 6.964, 15.836], [2.567, 9.97, 14.73], [4.82, 5.978, 14.439], [10.613, 3.048, 16.314], [7.674, 4.239, 15.823]]}, "run_times": ["melt and quench of 2 cells with the learned potential PET-MAD, 64 runs (168 atoms): 2,931 to 5,860 s each on 4 vCPUs (AMD EPYC).", "r²SCAN relaxation, 128 runs (168 atoms): 215 to 11,271 s each on 16 vCPUs (AMD EPYC, Intel Xeon).", "HSE06 single point, 4 runs (168 atoms): 455 to 694 s each on 16 vCPUs (AMD EPYC)."]}